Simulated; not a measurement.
{"formula": "Li2Sr2ZrS5", "space_group": "C2/m", "property": "spin–orbit splittings at the band edges", "method": {"name": "r²SCAN with spin–orbit coupling", "program": "dft", "known_error": "In our tests on 11 semiconductors with no atom heavier than tellurium, r²SCAN's split-off energies were typically 5% under the measured ones (in Carrier and Wei, arXiv:cond-mat/0403409), while its gaps are usually too narrow, and its spin splittings have had only one test against measurement (Sakano et al., arXiv:1205.3005)."}, "notes": ["The bands, and so the gap, were made self-consistent with spin–orbit coupling, with no atom moved.", "The crystal has an inversion, which with time reversal keeps every level twofold, so no band's spins are split.", "Coordinates of k are in the reciprocal axes of the conventional cell.", "The remaining notes are on the crystal's structure and ground state.", "The gap in r²SCAN is typically 20 to 30% too narrow, by our tests."], "values": {"r²SCAN_gap_without_the_coupling_eV": 1.18, "r²SCAN_gap_with_the_coupling_eV": 1.17, "valence_top_at": "Γ", "conduction_bottom_at": "zone-boundary point k = (1, 0, 0)", "valence_spin_splitting_meV": 0, "valence_spin_splitting_coefficient_α_eV_Å": 0, "conduction_spin_splitting_meV": 0, "conduction_spin_splitting_coefficient_α_eV_Å": 0}, "structure": {"cell": {"a": 13.219, "b": 3.91, "c": 9.733, "beta": 120.7}, "sites": [["Li", "4i", 0.409, 0, 0.6553], ["Sr", "4i", 0.1678, 0, 0.7313], ["Zr", "2a", 0, 0, 0], ["S", "2d", 0, 0.5, 0.5], ["S", "4i", 0.1678, 0, 0.2872], ["S", "4i", 0.3976, 0, 0.066]], "relaxed_in": "r²SCAN", "starting_structure": "a calculated one, made by putting other elements into a structure from the Materials Project or the Crystallography Open Database and relaxing it with the learned potential PET-OMat"}, "ground_state": {"method": "r²SCAN", "program": "dft", "energy_above_hull_meV_per_atom": 25, "magnetic_order": "none"}, "notes_on_the_results": {"notes": ["Without the coupling, neither edge is a threefold level that lies clear of the other bands, so no split-off energy is given."]}, "run_times": {"this_property": ["r²SCAN+SOC single point with band energies (10 atoms, 48 k-points, with a search for the band edges over many further k-points): 12 s on 16 vCPUs (AMD EPYC)."]}}